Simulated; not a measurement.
{"material": "perovskite SrTiO₃ with 4 Ba for Sr in 8 formula units, with its cations in a quasi-random order, as a (001) film at +3% biaxial strain", "wanted": "its permittivity, soft modes and gap, as a capacitor's dielectric", "series": ["perovskite SrTiO₃ with 4 Ba for Sr in 8 formula units, with its cations in a quasi-random order, as a (001) film under biaxial strain: the strain changes", "perovskite SrTiO₃ with n times 1 Ba for Sr, with its cations in a quasi-random order, as a (001) film at +3% biaxial strain: the share changes", "perovskite SrTiO₃ with 4 M for Sr in 8 formula units, with its cations in a quasi-random order, as a (001) film at +3% biaxial strain: M changes"], "method": "Plane-wave PAW DFT in VASP 6.6.1 (a patched build, r10), at 0 K and without spin, in a neutral periodic cell, Sr₄Ba₄Ti₈O₂₄. It has a cutoff of 600 eV, mostly the GW potentials, a correction for Pulay stress, and 8 k-points, moved a quarter of a step off Γ. Its cations' order is the one in that cell whose pair correlations are nearest to a random alloy's. The learned potential PET-MAD searched for distortions from 33 shaken starts, and PBEsol relaxed its lowest 3 minima and went on from the lowest. As the cell repeats, its added Ba atoms form an endless network of sites under 4 Å apart. Each functional relaxed the atoms and the lattice itself, and went on downhill wherever a vibration at Γ was unstable, alone or with a strain, whose stiffness was taken from the learned potential. So only distortions with this cell's period were tried. The film is a bulk cell with no surfaces, which can stretch and shear out of its plane. Its strain is counted from the stress-free cell's lattice in the same functional, made cubic at its own volume, and is positive in tension. Force constants are by central differences: along all 117 directions in PBEsol, and along the soft and polar ones (17 in r²SCAN+rVV10 and 16 in the LDA) in the others, with PBEsol's between the rest. Optical permittivities and Born charges are by perturbation theory, which VASP doesn't have for meta-GGAs. So each permittivity that is labelled r²SCAN+rVV10 has that functional's structure and forces, but PBEsol's optical part and Born charges on that structure. For fields of 1 MV/cm, the atoms are relaxed at fixed strain under the field's forces on their zero-field Born charges, with the symmetry that the field leaves. Gaps are on a finer mesh through Γ. A hybrid's is for the r²SCAN+rVV10 structure, as PBEsol's gap there plus the hybrid's change from it on a coarse mesh. The dielectric-dependent hybrid is PBE0 with its share of exact exchange set to 1 over PBEsol's mean optical permittivity there.", "definitions": "Permittivities are relative and at fixed strain, for one domain with classical ions at 0 K, and have no part from moving walls, hopping defects or carriers. a, b and c are the conventional axes of the ideal perovskite structure, as this cell deforms them. Where it shears them, values along a, b and c are along the three perpendicular directions that lie nearest to them. A mean is a third of the trace. A numerical range is for every force constant being 0.1 eV/Å² stiffer or softer, and a permittivity is given as over a value where a direction that carries a dipole is too flat to resolve. The permittivity between two fields is the change in electric displacement over the change in field, each applied to the relaxed cell. An axis's soft mode is the lowest transverse vibration that gives at least a tenth of the ions' permittivity along it, or else the one that gives most. Where several give about a tenth, a slight change in the forces can change which that is. Even with no strain, a film's plane can split equal vibrations, and so their share. A negative frequency is an imaginary one. A polar distortion is one that allows a polarisation which the ions on their ideal sites wouldn't, and may be only a dopant's off-centring. Shifts are from the nearest ideal sites, less the anions' mean shift. Their polarisation has no part from the electrons, and includes that of the atoms that move around a dopant or vacancy, which isn't ferroelectricity. Space groups hold within 0.012 Å, and coordinations are Hoppe's effective ones. A cell's framework is the bonds of the cations on Ti's sites, up to 1.3 times each one's mean length. The cell counts as its phase while it keeps most of the ideal framework's bonds, gains few others, and keeps roughly its shape, so it may be tilted, distorted, or rebuilt around a dopant.", "known_errors": ["Against measurements, where the first method is judged by marks that were set beforehand. In these checks alone, a cell with any polar distortion counts as having a 1/ε of 0, since none of the measured crystals is ferroelectric.", "1/ε of titanates and KTaO₃ at room temperature, in r²SCAN+rVV10, PBEsol and the LDA: 5 values are off by a mean 46%, 61% and 32%, or with signs −43%, −61% and −12% (mark 20%). That misses. Scored again afterwards, with each polar cell's own permittivity: 5 values are off by a mean 36%, 42% and 32%, or with signs −33%, −41% and −12%.", "1/ε of rutile, titanates and BaZrO₃ under 50 K, in r²SCAN+rVV10, PBEsol and the LDA: 6 values are off by a mean 32%, 49% and 31%, or with signs −27%, −49% and −2.7% (mark 20%). That misses.", "1/ε between undoped oxides or their axes, in r²SCAN+rVV10, PBEsol and the LDA: 20 changes are off by 23%, 24% and 26% of their mean size (mark 50%); the sign is right in 20, 20 and 20 of 20 (mark 80%). That passes. Scored again afterwards, with each polar cell's own permittivity: 20 changes are off by 24%, 26% and 26% of their mean size; the sign is right in 20, 19 and 20 of 20.", "1/ε with doping or alloying, in rutile, perovskites and MgO, where Al in rutile has only a sign, in r²SCAN+rVV10, PBEsol and the LDA: 7 changes are off by 132%, 122% and 136% of their mean size (mark 50%); the sign is right in 8, 5 and 7 of 10 (mark 80%). That misses. Scored again afterwards, with each polar cell's own permittivity: 7 changes are off by 62%, 72% and 63% of their mean size; the sign is right in 8, 6 and 7 of 10.", "Whether a crystal, alloy or strained film is ferroelectric when cold, in r²SCAN+rVV10, PBEsol and the LDA: it's right in 17, 15 and 17 of 19 (mark 80%). That passes.", "Anatase's soft mode under strain, with no measurement on strained rutile, in r²SCAN+rVV10, PBEsol and the LDA: 3 changes are off by 113%, 121% and 62% of their mean size (mark 50%); the sign is right in 3, 3 and 3 of 3 (mark 100%). That misses.", "SrTiO₃'s permittivity between ±1 MV/cm at room temperature, from a fit that is probably extrapolated, and which of two directions in rutile a field lowers more, in r²SCAN+rVV10, PBEsol and the LDA: 1 value is off by 39%, 54% and 17%, or with signs 39%, 54% and 17% (mark 30%); the sign is right in 1, 1 and 1 of 1 (mark 100%). That misses.", "Undoped oxides' soft modes at room temperature, in r²SCAN+rVV10, PBEsol and the LDA: 11 values are off by a mean 17%, 27% and 15%, or with signs −14%, −27% and −9% (mark 15%). That misses.", "Lattice constants from rutile to RuO₂, IrO₂ and SnO₂, in r²SCAN+rVV10, PBEsol and the LDA: 6 changes are off by 10%, 17% and 16% of their mean size (mark 20%); the sign is right in 6, 6 and 6 of 6 (mark 100%). That passes.", "Undoped oxides' lattice constants at room temperature, in r²SCAN+rVV10, PBEsol and the LDA: 12 values are off by a mean 0.2%, 0.3% and 1.2%, or with signs −0.2%, −0.3% and −1.2% (mark 0.5%). That passes.", "Undoped oxides' optical permittivity, which for the first method is PBEsol's on its structure, in r²SCAN+rVV10, PBEsol and the LDA: 7 values are off by a mean 15%, 16% and 15%, or with signs 15%, 16% and 15% (mark 10%). That misses.", "Undoped oxides' gaps, mostly optical ones, in HSE06, the dielectric-dependent hybrid, r²SCAN+rVV10, PBEsol and the LDA: 18 values are off by a mean 8%, 6%, 29%, 42% and 40%, or with signs −2.6%, 3.0%, −29%, −42% and −40% (mark 10%); 11 changes are off by 38%, 20%, 38%, 48% and 43% of their mean size (mark 50%); the sign is right in 10, 11, 10, 9 and 10 of 11 (mark 80%). That passes.", "Undoped SrTiO₃ is slightly ferroelectric here in r²SCAN+rVV10 and PBEsol, but not in the LDA, so a change that undoes this can raise its permittivity. The real crystal isn't polar even when cold, because of its ions' quantum motion, which is left out here.", "A ferroelectric cell's permittivity is that of one frozen domain. So a dopant or strain that makes it more polar can lower it here, and yet raise it at room temperature, by bringing the Curie point nearer. No such permittivity has a check against measurements.", "A finer k-mesh moved a soft mode's force constant by up to 0.1 eV/Å² in rutile, anatase and SrTiO₃, which is about 3% of a permittivity of 100, and 30% of one of 1,000. Equivalent axes can differ by as much. Four cases were repeated whole on finer meshes, which moved their gaps by under 1%.", "In the first 63 repeats in Quantum ESPRESSO, with other potentials, PBEsol's 1/ε differed by a median 3%. Soft crystals differed more: KTaO₃'s permittivity was about 330 here and 2,500 there, and BaO's 109 and 75.", "A doped cell is one arrangement, and not an average over them. So the arrangement, and the cell's shape, can decide the sign of a change, and of a trend with the share.", "The learned potential slightly favours polar forms. Of the first 135 cells that were searched again from another seed, two ended lower, by 1 and 4 meV per formula unit. "], "doubts": ["Some of these results are doubtful; see the notes after them."], "static_permittivity_normal_to_the_film": {"r²SCAN+rVV10": 67.1, "PBEsol": 69.5, "LDA": 62.5}, "static_permittivity_along_a_b_c": {"r²SCAN+rVV10": [33.6, 33.6, 67.1], "PBEsol": [37.3, 37.3, 69.5], "LDA": [41.8, 41.8, 62.5]}, "mean_static_permittivity": {"r²SCAN+rVV10": 44.8, "PBEsol": 48.0, "LDA": 48.7}, "principal_static_permittivities": {"r²SCAN+rVV10": [23.1, 44.2, 67.1], "PBEsol": [24.7, 49.9, 69.5], "LDA": [27.9, 55.7, 62.5]}, "optical_permittivity_along_a_b_c": {"PBEsol on the r²SCAN+rVV10 structure": [5.4, 5.4, 6.0], "PBEsol": [5.41, 5.41, 6.0], "LDA": [5.56, 5.56, 6.13]}, "normal to the film": {"static_permittivity's_numerical_range": {"r²SCAN+rVV10": [65.5, 68.8], "PBEsol": [67.7, 71.4], "LDA": [61.1, 64.0]}, "permittivity_between_fields_of_±1_MV_per_cm": {"r²SCAN+rVV10": 65.7, "PBEsol": 68.0, "LDA": 61.6}, "polarisation_gained_in_each_field_uC_per_cm2": {"r²SCAN+rVV10": [5.73, 5.73], "PBEsol": [5.93, 5.93], "LDA": [5.36, 5.36]}, "energy_stored_in_each_field_J_per_cm3": {"r²SCAN+rVV10": [2.82, 2.82], "PBEsol": [2.93, 2.93], "LDA": [2.66, 2.66]}}, "soft_mode_along_a_b_c_per_cm": {"r²SCAN+rVV10": [142, 142, 152], "PBEsol": [130, 130, 142], "LDA": [136, 136, 148]}, "its_share_of_the_ions'_permittivity": {"r²SCAN+rVV10": [0.19, 0.19, 0.2], "PBEsol": [0.22, 0.22, 0.26], "LDA": [0.18, 0.18, 0.25]}, "the_cell's_lowest_and_highest_optical_vibration_per_cm": {"PBEsol": [65, 790]}, "gap_eV": {"r²SCAN+rVV10": 2.73, "PBEsol": 2.33, "LDA": 2.23, "HSE06": 3.86, "dielectric-dependent hybrid": 3.96}, "dielectric-dependent_hybrid's_share_of_exact_exchange": 0.179, "space_group": {"r²SCAN+rVV10": "Ama2, with a polar distortion", "PBEsol": "Ama2, with a polar distortion", "LDA": "Ama2, with a polar distortion"}, "a_b_c_A": {"r²SCAN+rVV10": [4.069, 4.069, 3.861], "PBEsol": [4.059, 4.059, 3.851], "LDA": [4.018, 4.018, 3.82]}, "angles_deg": {"r²SCAN+rVV10": [90.0, 90.0, 90.0], "PBEsol": [90.0, 90.0, 90.0], "LDA": [90.0, 90.0, 90.0]}, "volume_per_formula_unit_A3": {"r²SCAN+rVV10": 63.92, "PBEsol": 63.45, "LDA": 61.67}, "mean_polar_shift_of_Ti_along_a_b_c_A": {"r²SCAN+rVV10": [-0.163, -0.163, 0.0], "PBEsol": [-0.165, -0.165, 0.0], "LDA": [-0.148, -0.148, 0.0]}, "polarisation_of_the_ions'_shifts_by_formal_charges_uC_per_cm2": {"r²SCAN+rVV10": 31.6, "PBEsol": 32.7, "LDA": 30.2}, "mean_angle_at_the_anions_that_join_octahedra_deg": {"r²SCAN+rVV10": 170.1, "PBEsol": 169.8, "LDA": 170.6}, "as_a_film": {"normal_along_a_b_c": [0.0, 0.0, 1.0], "mean_stress_in_the_plane_GPa": {"r²SCAN+rVV10": 4.6, "PBEsol": 4.4, "LDA": 5.7}, "energy_over_the_stress-free_cell_meV_per_formula_unit": {"r²SCAN+rVV10": 57.5, "PBEsol": 54.1, "LDA": 71.7}}, "what_explains_them_in_r²SCAN+rVV10": {"by_element": {"Sr": {"mean_bond_A": 2.778, "shortest_bond_A": 2.632, "coordination": 11.3, "largest_shift_A": 0.21, "mean_PBEsol_born_charge_along_a_b_c_e": [2.62, 2.62, 2.56]}, "Ba": {"mean_bond_A": 2.842, "shortest_bond_A": 2.714, "coordination": 11.7, "largest_shift_A": 0.14, "mean_PBEsol_born_charge_along_a_b_c_e": [2.82, 2.82, 2.68]}, "Ti": {"mean_bond_A": 1.926, "shortest_bond_A": 1.839, "coordination": 4.9, "largest_shift_A": 0.27, "mean_PBEsol_born_charge_along_a_b_c_e": [5.51, 5.51, 6.88]}, "O": {"largest_shift_A": 0.11, "mean_PBEsol_born_charge_along_a_b_c_e": [-2.74, -2.74, -3.17]}}, "framework's_bonds": {"ideal": 48, "lost": 0, "new": 0}, "valence_edge": {"over_the_mean_potential_at_the_oxygen_cores_eV": 122.19, "elements'_shares": {"O": 0.99}}, "conduction_edge": {"over_the_mean_potential_at_the_oxygen_cores_eV": 124.92, "elements'_shares": {"Ti": 0.91, "O": 0.07}}}, "changes": {"from": "perovskite SrTiO₃ with 4 Ba for Sr in 8 formula units, with its cations in a quasi-random order, as a (001) film at 0% biaxial strain", "1000 over the static permittivity normal to the film": {"r²SCAN+rVV10": 5.2, "PBEsol": 5.1, "LDA": 12.0, "methods_agree_on_the_sign": "yes"}, "1000 over the mean static permittivity": {"r²SCAN+rVV10": 13.1, "PBEsol": 12.0, "LDA": 16.7, "methods_agree_on_the_sign": "yes"}, "the permittivity between fields of ±1 MV/cm normal to the film": {"r²SCAN+rVV10": -207.3, "PBEsol": -214.0, "LDA": -194.4, "methods_agree_on_the_sign": "yes"}, "the gap, in eV": {"r²SCAN+rVV10": 0.22, "PBEsol": 0.21, "LDA": 0.28, "HSE06": 0.24, "dielectric-dependent hybrid": 0.38, "methods_agree_on_the_sign": "yes"}}, "r²SCAN+rVV10_structure": {"cell_A": [[8.137, 0.0, 0.0], [0.0, 8.137, 0.0], [0.0, 0.0, 7.722]], "fractional_positions": {"Sr": "0.9909 0.9897 0.0000; 0.9897 0.9909 0.5000; 0.9896 0.4877 0.5000; 0.4877 0.9896 0.0000", "Ba": "0.9956 0.4955 0.0000; 0.4955 0.9956 0.5000; 0.4943 0.4950 0.0000; 0.4950 0.4943 0.5000", "Ti": "0.2338 0.2338 0.2500; 0.2338 0.2338 0.7500; 0.2330 0.7406 0.2514; 0.2330 0.7406 0.7486; 0.7406 0.2330 0.2486; 0.7406 0.2330 0.7514; 0.7402 0.7402 0.2500; 0.7402 0.7402 0.7500", "O": "0.2526 0.2573 0.0000; 0.0082 0.2487 0.2563; 0.2487 0.0082 0.2437; 0.2573 0.2526 0.5000; 0.0082 0.2487 0.7437; 0.2487 0.0082 0.7563; 0.2536 0.7596 0.0000; 0.0077 0.7594 0.2534; 0.2457 0.5121 0.2554; 0.2552 0.7642 0.5000; 0.0077 0.7594 0.7466; 0.2457 0.5121 0.7446; 0.7642 0.2552 0.0000; 0.5121 0.2457 0.2446; 0.7594 0.0077 0.2466; 0.7596 0.2536 0.5000; 0.5121 0.2457 0.7554; 0.7594 0.0077 0.7534; 0.7632 0.7600 0.0000; 0.5118 0.7567 0.2447; 0.7567 0.5118 0.2553; 0.7600 0.7632 0.5000; 0.5118 0.7567 0.7553; 0.7567 0.5118 0.7447"}}, "notes_on_the_results": {"doubts": ["The dopants have one of several orientations to the film, the same at every strain. In the stress-free cell, PBEsol's permittivity is 93.8 normal to this plane, and 93.8 to 127 over the planes that are equivalent without dopants or distortions.", "In r²SCAN+rVV10, PBEsol and the LDA the cell is polar, so its permittivity may be a frozen ferroelectric's, and far from that at room temperature."]}, "run_times": ["a search with the learned potential PET-MAD, 2 runs (40 atoms): 160 to 214 s each on 16 vCPUs (AMD EPYC).", "PBEsol relaxation in VASP, 7 runs (40 atoms): 264 to 583 s each on 32 vCPUs (AMD EPYC, Intel Xeon).", "PBEsol forces on displaced atoms in VASP, 11 runs (40 atoms): 1,259 to 3,029 s each on 32 vCPUs (AMD EPYC, Intel Xeon).", "r²SCAN+rVV10 relaxation in VASP, 2 runs (40 atoms): 1,422 to 1,795 s each on 32 vCPUs (AMD EPYC).", "PBEsol permittivity and Born charges by perturbation theory in VASP, 3 runs (40 atoms): 1,706 to 9,517 s each on 32 vCPUs (AMD EPYC).", "r²SCAN+rVV10 forces on displaced atoms in VASP, 11 runs (40 atoms): 827 to 2,103 s each on 32 vCPUs (AMD EPYC, Intel Xeon).", "r²SCAN+rVV10 relaxation under constant forces in VASP (40 atoms): 1,601 s on 32 vCPUs (AMD EPYC).", "r²SCAN+rVV10 levels on a fine mesh in VASP (40 atoms): 1,239 s on 32 vCPUs (AMD EPYC).", "PBEsol relaxation under constant forces in VASP (40 atoms): 339 s on 32 vCPUs (AMD EPYC).", "PBEsol levels on a fine mesh in VASP, 3 runs (40 atoms): 650 to 799 s each on 32 vCPUs (AMD EPYC).", "LDA relaxation in VASP, 2 runs (40 atoms): 226 to 1,263 s each on 32 vCPUs (AMD EPYC, Intel Xeon).", "LDA forces on displaced atoms in VASP, 3 runs (40 atoms): 163 to 1,871 s each on 32 vCPUs (AMD EPYC, Intel Xeon).", "LDA permittivity and Born charges by perturbation theory in VASP (40 atoms): 3,054 s on 32 vCPUs (Intel Xeon).", "LDA relaxation under constant forces in VASP (40 atoms): 217 s on 32 vCPUs (Intel Xeon).", "LDA levels on a fine mesh in VASP (40 atoms): 637 s on 32 vCPUs (AMD EPYC).", "HSE06 single point in VASP, 2 runs (40 atoms): 1,007 to 1,216 s each on 32 vCPUs (AMD EPYC).", "dielectric-dependent hybrid single point in VASP (40 atoms): 997 s on 32 vCPUs (AMD EPYC)."]}